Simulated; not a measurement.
{"formula": "SrAg3Ga2", "space_group": "C2/m", "property": "electric field gradients and quadrupole couplings", "method": {"name": "r²SCAN", "program": "dft", "known_error": "In our tests on 74 crystals, 83 quadrupole couplings of various elements lay typically 10% from the measured ones, and within 25% four times in five, though small ones can be far off."}, "notes": ["The gradients are for atoms at rest. Vzz is the tensor's principal value of largest size. A coupling is the size of eQVzz/h, for the isotope's tabulated quadrupole moment Q (Stone, IAEA, INDC(NDS)-0833, 2021). A site's number counts its element's sites in the structure's order."], "caution": "Some of these results are doubtful; see the notes after them.", "values": {"sites": {"Sr": {"Vzz_1e21_V_per_m2": 1.59, "asymmetry": 0.48, "isotope": "87Sr", "quadrupole_coupling_size_MHz": 11.7, "highest_NQR_line_MHz": 1.91}, "Ag1": {"Vzz_1e21_V_per_m2": -2.72, "asymmetry": 0.63}, "Ag2": {"Vzz_1e21_V_per_m2": -1.76, "asymmetry": 0.14}, "Ag3": {"Vzz_1e21_V_per_m2": 5.72, "asymmetry": 0.64}, "Ga1": {"Vzz_1e21_V_per_m2": 2.6, "asymmetry": 0.01, "Vzz_axis": "at 51° to its shortest bond (to Ag)", "isotope": "69Ga", "quadrupole_coupling_size_MHz": 10.8, "highest_NQR_line_MHz": 5.38}, "Ga2": {"Vzz_1e21_V_per_m2": -2.57, "asymmetry": 0.1, "Vzz_axis": "at 39° to its shortest bond (to Ga)", "isotope": "69Ga", "quadrupole_coupling_size_MHz": 10.6, "highest_NQR_line_MHz": 5.33}}}, "structure": {"cell": {"a": 16.536, "b": 4.379, "c": 7.873, "beta": 115.69}, "sites": [["Sr", "4i", 0.1524, 0, 0.0707], ["Ag", "4i", 0.0343, 0, 0.3628], ["Ag", "4i", 0.3175, 0, 0.5599], ["Ag", "4i", 0.4062, 0, 0.3255], ["Ga", "4i", 0.1893, 0, 0.6735], ["Ga", "4i", 0.4826, 0, 0.8308]], "relaxed_in": "r²SCAN", "starting_structure": "a calculated one from the Alexandria database"}, "ground_state": {"method": "r²SCAN", "program": "dft", "energy_above_hull_meV_per_atom": 61, "magnetic_order": "none"}, "notes_on_the_results": {"notes": ["By Löwdin's projections, Ga1's p orbital along the axis of Vzz holds 0.81 electrons, and the two across it 0.88 each on average; Ga2's p orbital along the axis of Vzz holds 0.89 electrons, and the two across it 0.84 each on average. These counts move charge from anions to cations, so they compare only between sites with like neighbours, and to about 0.03 electron. In our tests an imbalance of under 0.2 electron followed the gradient poorly.", "At Sr, Ag1, Ag2 and Ag3, a coarser mesh of k-points may change the gradient by up to a quarter, or by 0.04 × 10²¹ V/m² where it is small."]}, "run_times": {"this_property": ["r²SCAN single point with electric field gradients, 2 runs (12 atoms): 24 s (384 k-points) and 37 s (864 k-points) on 16 vCPUs (Intel Xeon).", "r²SCAN single point (12 atoms, 384 k-points): 29 s on 16 vCPUs (Intel Xeon).", "Together these used 24 vCPU-minutes."]}}